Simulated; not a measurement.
{"formula": "TaNb3Ru4", "space_group": "P4/mmm", "property": "surface energy and work function", "of": {"face": "(1 0 0)", "terminations": ["TaNb3, with 4 Ru at 1.52 Å beneath it as cut", "4 Ru, with TaNb3 at 1.52 Å beneath it as cut"]}, "method": {"name": "r²SCAN on a slab", "program": "dft", "known_error": "In our r²SCAN tests, work functions were 0.2 eV too low on average and up to 0.7 (37 faces of 16 crystals), and five elements' mean surface energies within 21% of measurement; compounds' are untested."}, "notes": ["The surface stress is rough: in our test on one face of a metal, it went from 0.8 to 1.9 N/m with the mesh and the thickness.", "The slab's two sides differ, so its energy and stress are their means, and any pair of numbers is in the order of the terminations.", "The slab is bare and stoichiometric. A learned potential (PET-OMat) chose its cut and starting positions, from which r²SCAN relaxed it, with its middle held. A reconstruction may have been missed, and no other thickness was tried.", "The values leave out spin–orbit coupling."], "caution": "Some of these results are doubtful; see the notes after them.", "structure": {"cell": {"a": 3.047, "c": 13.658}, "sites": [["Ta", "1a", 0, 0, 0], ["Nb", "1b", 0, 0, 0.5], ["Nb", "2g", 0, 0, 0.25], ["Ru", "2h", 0.5, 0.5, 0.1151], ["Ru", "2h", 0.5, 0.5, 0.3842]], "relaxed_in": "r²SCAN", "starting_structure": "a calculated one from the Alexandria database", "slab": {"atoms": 32, "thickness_A": 12.2, "surface_cell": {"a": 3.05, "b": 13.66, "gamma": 90.0}}}, "values": {"mean_surface_energy_J_per_m2": 2.6, "work_function_eV": [3.91, 3.97], "mean_tensile_surface_stress_averaged_over_directions_N_per_m": 2.1, "outer_atoms_move_out_from_slab_middle_A": [{"Ta": 0.04, "Nb": {"least": -0.39, "greatest": 0.11}}, {"Ru": -0.23}]}, "ground_state": {"method": "r²SCAN", "program": "dft", "energy_above_hull_meV_per_atom": 61, "magnetic_order": "none"}, "notes_on_the_results": {"notes": ["The final run, on a finer mesh than the relaxation's, leaves forces of up to 0.08 eV/Å, so the moves are rough.", "The cut breaks 28.8 Nb–Ru (2.67 to 2.83 Å), 9.6 Ru–Ru (3.05 Å), 9.6 Ta–Ru (2.67 Å), 7.2 Nb–Nb (3.05 Å) and 2.4 Ta–Ta (3.05 Å) bonds per nm², for the two new faces together.", "Another cut of this face gives 2.52 J/m²."]}, "run_times": {"this_property": ["The learned potential PET-OMat, first guess at the structure, which DFT may not use (8 atoms): 12 s on 4 vCPUs (AMD EPYC).", "The learned potential PET-OMat, screening and relaxations of candidate slabs, 3 runs (at most 112 atoms): from 30 s (1 face) to 3.4 min (15 faces) on 16 vCPUs, summing to 4.6 min.", "r²SCAN relaxation in a fixed cell, 5 runs (cell with vacuum): from 37 s (16 atoms, 81 k-points, 6 steps) to 5.2 min (40 atoms, 24 k-points, 7 steps) on 16 vCPUs (AMD EPYC), summing to 14 min.", "r²SCAN relaxation in a fixed cell (8 atoms, 144 k-points, cell with vacuum, 5 steps): 65 s on 4 vCPUs (AMD EPYC).", "r²SCAN single point, 5 runs: from 10 s (16 atoms, 845 k-points) to 90 s (32 atoms, 72 k-points, cell with vacuum) on 16 vCPUs, summing to 5.5 min.", "r²SCAN single point, 5 runs: from 21 s (8 atoms, 1,620 k-points) to 48 s (16 atoms, 169 k-points, cell with vacuum) on 4 vCPUs (AMD EPYC), summing to 2.8 min.", "Together these used 6.8 vCPU-hours.", "These runs were for 6 cuts of its faces together."]}}